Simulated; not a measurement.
{"material": "amorphous SiO₂/largely crystalline HfO₂ with an oxide layer of 50% Ge and 50% Tl", "family": "dipole layers between amorphous silica and largely crystalline hafnia", "design": {"dopant": "Tl", "codopant": "Ge", "share": 50}, "added_cations_1e14_per_cm2": {"Ge": 3.63, "Tl": 3.63}, "method": "Learned potentials made this structure. NEP89 quenched the two films, and PET-MAD relaxed them, and then, with every mass set to 25 u, melted the middle of the stack at 5000 K, held it at 3200 K for 4.5 ps, cooled it to 1400 K in 9 ps and then to 100 K, and relaxed it. r²SCAN at 500 eV (PAW, Γ point, dipole correction) then relaxed it for up to 12 steps, towards 0.12 eV/Å. Atoms tagged 0 stayed where the potentials put them, and those tagged 2 moved as one body. The undoped stacks' and crystalline oxides' values were calculated beforehand in the DFT code, with the same PAW files. A threshold shift is the vacuum step of a blank, which is the same stack with a layer of HfO₂, less this stack's.", "check_against_measurements": "This method missed its check: for six elements, differences between mean shifts were 0.32 V off, where 0.25 was allowed and predicting no change gives 0.44. That supports a large change's direction, and not its size. The other quantities are unchecked. No measured shift was compared for Ge. No measured shift was compared for Tl.", "limits": "There is no silicon channel, gate metal or fixed charge, and the layer was put at the interface by hand. The potentials have no explicit long-range electrostatics. PET-MAD's energies favour large dipoles more than r²SCAN's do, so it probably exaggerates differences between layers. The slab's free faces can set its gap. The melt's height is fixed by an assumed volume for each oxide, which the added thickness mostly repeats.", "note": "This is one small glass. Its step scatters from glass to glass by 0.6 to 1.2 V, depending on the layer, so only the mean of many is a prediction. A state's shares are as the DFT code divides it among the atoms, and another division would give other shares.", "zero_of_the_shifts": "The blank only adds HfO₂ to HfO₂, which should shift nothing, yet its vacuum step lies 0.26 ± 0.05 V from that of the stack with no layer, for an unknown cause. So the zero of these shifts is unsure by about that much, and those from the blank were mostly more negative than the measured ones.", "threshold_shift_of_all_cells_V": {"mean": -0.809, "standard_error": 0.084, "cells": 128, "mean_from_the_stack_with_no_layer": -0.544}, "r2SCAN": {"vacuum_step_hafnia_less_silica_eV": -1.842, "slab_gap_eV": 2.243, "highest_filled_state_shares": {"Si": 0.02, "O": 0.58, "Hf": 0.0, "Tl": 0.38, "Ge": 0.02}, "lowest_empty_state_shares": {"Si": 0.0, "O": 0.47, "Hf": 0.53, "Tl": 0.0, "Ge": 0.0}, "threshold_shift_V": 0.681, "largest_force_left_eV_per_angstrom": 0.11, "dopants": {"Ge": {"effective_coordination_number": 3.89, "oxygen_bond_angstrom": 1.755, "share_of_its_oxygens_on_Si": 0.43, "share_of_its_oxygens_on_Hf": 0.36}, "Tl": {"effective_coordination_number": 2.95, "oxygen_bond_angstrom": 2.569, "share_of_its_oxygens_on_Si": 0.75, "share_of_its_oxygens_on_Hf": 0.12}}, "Si_O_Si_bridges": 41, "oxygens_on_one_Si": 14, "O_O_bonds": 0}, "structure_from_the_learned_potentials": {"cell_angstrom": [10.5, 10.5, 30.0], "elements": "Si Si O O Si O Si O Si Si O O O O O O Si O O Si O O Si O O O O O Si O O O O Si O O Si Si O O Si O Si Si O O Si Si O O O O O O Si O O O O O O O Si O O Si O Si Si O O Si O O O O O O Hf O Hf O O O Hf O O O O O O O Hf O O Hf O O O Hf O Hf Hf Hf Hf O Hf O Hf Hf O Hf O O O O O Hf O O Hf Hf O O Hf Hf O O O O O O O O O Hf Hf O O O Hf O Hf Hf O O Tl O Ge Tl Ge O Ge Ge O O O O O Tl O Tl", "tags": "010100001110000111011110010011111110011000011100010101100011100111101110222111122111211111221222111121221221211221212112212121111211122211211112111111111111111111", "positions_angstrom": [[4.026, 0.804, 6.391], [10.117, 5.097, 17.281], [7.85, 9.579, 5.545], [6.29, 7.698, 10.142], [6.425, 9.243, 6.303], [7.815, 1.216, 8.759], [9.622, 6.257, 6.22], [5.628, 2.714, 9.038], [6.334, 8.117, 11.749], [2.934, 2.396, 10.896], [9.0, 4.494, 12.237], [0.784, 2.546, 5.7], [5.471, 4.987, 5.751], [0.204, 5.222, 5.52], [9.85, 6.064, 7.839], [5.715, 7.022, 12.71], [6.963, 2.132, 9.763], [1.861, 10.008, 9.881], [6.724, 6.075, 7.812], [6.672, 6.294, 9.429], [10.241, 4.416, 9.876], [3.678, 3.77, 10.48], [8.832, 4.55, 10.672], [9.876, 7.841, 5.873], [8.093, 5.905, 5.711], [5.49, 9.529, 11.861], [2.8, 4.302, 5.639], [1.184, 4.244, 7.713], [1.028, 3.218, 15.545], [6.582, 1.262, 11.07], [1.465, 6.312, 9.481], [2.135, 1.982, 9.554], [8.771, 2.31, 20.002], [4.734, 4.043, 9.305], [5.533, 5.27, 9.925], [3.598, 0.368, 7.924], [8.024, 10.09, 8.668], [1.098, 6.793, 10.995], [7.929, 8.351, 12.212], [4.524, 2.376, 6.235], [1.084, 0.961, 6.003], [5.212, 10.276, 5.919], [9.383, 9.387, 6.115], [9.182, 8.676, 11.233], [7.927, 3.299, 10.198], [3.985, 1.195, 11.193], [1.238, 4.073, 6.101], [2.177, 0.593, 8.713], [4.113, 4.438, 7.892], [5.394, 1.23, 13.388], [6.049, 7.687, 5.904], [1.987, 8.052, 11.479], [2.629, 0.649, 5.523], [8.391, 9.413, 10.043], [5.014, 0.841, 14.912], [6.734, 9.429, 7.905], [9.28, 9.691, 7.72], [1.032, 0.646, 7.591], [8.062, 5.854, 10.085], [2.059, 2.832, 12.182], [10.039, 7.307, 10.985], [10.432, 10.447, 5.422], [4.257, 4.004, 6.335], [6.059, 10.136, 15.259], [10.171, 4.686, 18.834], [1.473, 9.603, 11.417], [10.349, 9.716, 11.653], [0.467, 5.274, 8.733], [5.334, 0.63, 11.882], [1.293, 5.628, 12.059], [2.064, 10.35, 12.701], [6.55, 6.152, 6.218], [5.508, 9.815, 23.766], [7.974, 8.396, 22.424], [2.959, 9.939, 23.879], [3.888, 9.83, 20.057], [6.104, 4.508, 16.906], [0.209, 1.077, 21.916], [0.054, 1.302, 19.848], [10.482, 9.967, 23.922], [9.81, 1.392, 23.57], [4.318, 3.092, 19.855], [0.214, 8.346, 21.892], [7.939, 2.108, 17.002], [9.577, 4.73, 23.437], [3.643, 4.808, 18.143], [8.655, 5.828, 17.036], [1.098, 6.762, 20.176], [7.55, 3.719, 14.594], [0.074, 4.738, 21.759], [3.07, 6.596, 23.807], [7.998, 4.544, 22.253], [4.818, 1.129, 19.966], [0.574, 3.055, 23.716], [8.443, 6.422, 23.897], [6.73, 10.0, 22.196], [3.289, 1.226, 18.364], [3.056, 7.974, 18.233], [5.462, 5.046, 21.764], [2.493, 9.892, 18.449], [5.538, 1.34, 21.961], [4.877, 8.147, 19.546], [4.213, 8.278, 23.318], [1.903, 3.051, 22.19], [7.8, 0.926, 18.666], [2.726, 8.306, 21.904], [1.615, 10.002, 22.273], [6.52, 10.394, 20.173], [4.265, 1.092, 23.57], [9.79, 8.123, 20.009], [0.96, 5.974, 17.063], [9.635, 8.071, 23.474], [0.383, 6.482, 23.778], [5.561, 8.158, 21.576], [2.804, 4.844, 21.963], [5.216, 9.25, 17.832], [5.791, 1.782, 24.578], [2.212, 6.237, 18.606], [7.899, 9.744, 17.292], [8.661, 3.002, 24.278], [6.939, 6.37, 22.38], [8.864, 4.468, 20.248], [8.049, 0.912, 22.848], [5.904, 1.682, 18.426], [4.333, 4.979, 23.472], [9.98, 9.674, 16.84], [10.34, 9.532, 14.919], [7.054, 4.411, 19.564], [1.533, 10.033, 16.735], [3.489, 3.056, 23.641], [2.401, 3.105, 16.401], [6.642, 7.414, 16.072], [3.507, 0.422, 15.145], [5.562, 6.808, 23.754], [2.743, 1.188, 22.049], [1.696, 6.506, 22.209], [3.987, 2.892, 17.504], [8.533, 6.597, 20.584], [6.021, 4.335, 24.258], [1.32, 2.725, 20.266], [1.568, 0.045, 14.644], [1.274, 10.075, 20.032], [5.13, 4.887, 19.722], [6.85, 2.849, 23.339], [1.073, 4.28, 14.327], [9.069, 9.984, 20.002], [3.797, 7.337, 14.035], [3.895, 6.485, 20.079], [6.398, 9.091, 16.602], [8.907, 2.184, 13.16], [2.17, 4.424, 12.975], [9.979, 0.856, 17.966], [6.925, 6.071, 17.199], [6.951, 3.118, 16.05], [10.244, 3.757, 16.384], [10.29, 8.212, 18.115], [5.28, 2.23, 15.844], [3.686, 4.974, 13.514], [0.709, 1.766, 14.914], [5.914, 4.46, 12.656], [6.11, 6.662, 18.658], [9.198, 6.115, 13.949]]}, "structure_after_r2SCAN": {"cell_angstrom": [10.5, 10.5, 30.0], "elements": "Si Si O O Si O Si O Si Si O O O O O O Si O O Si O O Si O O O O O Si O O O O Si O O Si Si O O Si O Si Si O O Si Si O O O O O O Si O O O O O O O Si O O Si O Si Si O O Si O O O O O O Hf O Hf O O O Hf O O O O O O O Hf O O Hf O O O Hf O Hf Hf Hf Hf O Hf O Hf Hf O Hf O O O O O Hf O O Hf Hf O O Hf Hf O O O O O O O O O Hf Hf O O O Hf O Hf Hf O O Tl O Ge Tl Ge O Ge Ge O O O O O Tl O Tl", "tags": "010100001110000111011110010011111110011000011100010101100011100111101110222111122111211111221222111121221221211221212112212121111211122211211112111111111111111111", "positions_angstrom": [[4.026, 0.804, 6.391], [10.198, 4.951, 17.407], [7.85, 9.579, 5.545], [6.287, 7.699, 10.138], [6.425, 9.243, 6.303], [7.815, 1.216, 8.759], [9.622, 6.257, 6.22], [5.628, 2.714, 9.038], [6.324, 8.124, 11.74], [2.935, 2.408, 10.914], [8.984, 4.478, 12.246], [0.784, 2.546, 5.7], [5.471, 4.987, 5.751], [0.204, 5.222, 5.52], [9.85, 6.064, 7.839], [5.682, 7.043, 12.704], [6.961, 2.133, 9.767], [1.867, 10.019, 9.907], [6.724, 6.075, 7.812], [6.67, 6.294, 9.427], [10.228, 4.422, 9.876], [3.687, 3.772, 10.492], [8.822, 4.552, 10.676], [9.876, 7.841, 5.873], [8.093, 5.905, 5.711], [5.487, 9.539, 11.832], [2.8, 4.302, 5.639], [1.184, 4.244, 7.713], [1.108, 3.115, 15.601], [6.575, 1.297, 11.1], [1.468, 6.288, 9.512], [2.165, 1.978, 9.561], [8.836, 2.157, 20.166], [4.736, 4.042, 9.306], [5.539, 5.266, 9.932], [3.598, 0.368, 7.924], [8.024, 10.09, 8.668], [1.064, 6.782, 11.014], [7.916, 8.35, 12.215], [4.524, 2.376, 6.235], [1.084, 0.961, 6.003], [5.212, 10.276, 5.919], [9.383, 9.387, 6.115], [9.17, 8.682, 11.238], [7.921, 3.304, 10.196], [3.983, 1.228, 11.296], [1.238, 4.073, 6.101], [2.177, 0.593, 8.713], [4.113, 4.438, 7.892], [5.472, 1.137, 13.469], [6.049, 7.687, 5.904], [1.967, 8.033, 11.495], [2.629, 0.649, 5.523], [8.384, 9.429, 10.053], [5.094, 0.727, 14.99], [6.734, 9.429, 7.905], [9.28, 9.691, 7.72], [1.032, 0.646, 7.591], [8.055, 5.858, 10.097], [2.014, 2.852, 12.167], [10.018, 7.316, 10.963], [10.432, 10.447, 5.422], [4.257, 4.004, 6.335], [6.112, 10.005, 15.364], [10.222, 4.516, 18.953], [1.473, 9.595, 11.443], [10.347, 9.712, 11.669], [0.467, 5.274, 8.733], [5.35, 0.636, 11.926], [1.185, 5.63, 12.117], [2.06, 10.295, 12.761], [6.55, 6.152, 6.218], [5.597, 9.659, 23.909], [8.062, 8.24, 22.566], [3.047, 9.782, 24.022], [3.962, 9.689, 20.181], [6.19, 4.377, 17.042], [0.293, 0.918, 22.065], [0.118, 1.144, 19.994], [10.57, 9.81, 24.065], [9.898, 1.236, 23.712], [4.398, 2.944, 20.076], [0.307, 8.178, 22.044], [8.016, 1.994, 17.14], [9.665, 4.573, 23.58], [3.714, 4.625, 18.29], [8.736, 5.688, 17.158], [1.196, 6.608, 20.309], [7.642, 3.623, 14.716], [0.165, 4.588, 21.91], [3.158, 6.44, 23.95], [8.086, 4.388, 22.396], [4.897, 0.991, 20.093], [0.662, 2.899, 23.859], [8.531, 6.265, 24.04], [6.818, 9.844, 22.339], [3.377, 1.095, 18.487], [3.139, 7.833, 18.379], [5.554, 4.888, 21.91], [2.572, 9.752, 18.572], [5.626, 1.183, 22.104], [4.95, 8.001, 19.681], [4.301, 8.122, 23.461], [1.991, 2.895, 22.333], [7.861, 0.797, 18.787], [2.814, 8.149, 22.046], [1.703, 9.845, 22.416], [6.596, 10.26, 20.308], [4.353, 0.936, 23.713], [9.891, 7.982, 20.148], [1.037, 5.84, 17.22], [9.724, 7.915, 23.617], [0.471, 6.325, 23.921], [5.63, 8.018, 21.72], [2.892, 4.687, 22.106], [5.291, 9.133, 17.968], [5.879, 1.626, 24.721], [2.307, 6.089, 18.744], [7.967, 9.617, 17.406], [8.749, 2.845, 24.421], [7.027, 6.214, 22.523], [8.943, 4.307, 20.39], [8.137, 0.755, 22.991], [5.976, 1.58, 18.56], [4.421, 4.823, 23.615], [10.065, 9.538, 16.956], [10.452, 9.384, 15.039], [7.142, 4.29, 19.707], [1.604, 9.965, 16.87], [3.578, 2.9, 23.784], [2.501, 2.995, 16.438], [6.717, 7.288, 16.206], [3.578, 0.332, 15.222], [5.65, 6.652, 23.897], [2.831, 1.031, 22.192], [1.785, 6.349, 22.352], [4.052, 2.742, 17.586], [8.632, 6.451, 20.746], [6.11, 4.178, 24.401], [1.386, 2.567, 20.418], [1.639, -0.063, 14.734], [1.35, 9.92, 20.166], [5.205, 4.723, 19.867], [6.939, 2.693, 23.482], [1.097, 4.197, 14.394], [9.151, 9.823, 20.186], [3.716, 7.408, 13.924], [3.977, 6.328, 20.221], [6.46, 8.969, 16.72], [8.939, 2.146, 13.154], [2.117, 4.424, 12.989], [10.024, 0.707, 18.123], [7.007, 5.942, 17.332], [7.044, 3.0, 16.159], [10.351, 3.624, 16.499], [10.384, 8.096, 18.252], [5.373, 2.099, 15.942], [3.62, 5.045, 13.468], [0.783, 1.66, 14.973], [5.895, 4.481, 12.716], [6.186, 6.525, 18.792], [9.222, 6.034, 14.003]]}, "run_times": ["melt and quench of 2 cells with the learned potential PET-MAD, 64 runs (162 atoms): 2,270 to 5,699 s each on 4 vCPUs (AMD EPYC, Intel Xeon).", "r²SCAN relaxation, 128 runs (162 atoms): 89 to 699 s each on 16 vCPUs (AMD EPYC, Intel Xeon).", "HSE06 single point, 4 runs (162 atoms): 408 to 1,136 s each on 16 vCPUs (AMD EPYC, Intel Xeon)."]}